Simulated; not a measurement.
{"step": "Ir(EtCp)(cod)* → Ir(EtCp)* + cod*", "covered_by": "O*, 12 in the cell, or 7.4 a nm²", "abbreviations": {"EtCp": "ethylcyclopentadienyl, C7H9", "cod": "1,5-cyclooctadiene, C8H12"}, "face": "Ir(111)", "about": "Part of a network of reactions for the thermal atomic layer deposition of Ir on itself. The slab was cut from the crystal at rev-vdW-DF2's lattice (a = 3.859 Å), and is 11.1 Å thick, with its lowest 67% of atoms held. In rev-vdW-DF2's tests of this slab with Cl, CO and an adatom, a finer k-mesh than the energies' moved an energy of adsorption by up to 0.02 eV (1.0%), a wider cell (where the site was the same) by 0.05 eV (2.3%), and more held layers by 0.06 eV (2.9%), where the percentages are of those energies' mean size.", "method": "Plane-wave PAW DFT in our DFT code. rev-vdW-DF2 made the structures and vibrations, from starts that learned potentials proposed, and r²SCAN+rVV10, optB88-vdW and RPBE are single points on those structures. optB88-vdW is close kin to rev-vdW-DF2, so their agreement shows little. RPBE has no dispersion, so it binds large fragments too weakly, to the slab and to each other. A star marks what is adsorbed. Energies are electronic, with no zero-point energy unless they say so. PET-MAD ran with D3 dispersion. The slab is Ir150, with its lowest 100 atoms held, in a cell of 1.61 nm² by 32.5 Å, with a dipole correction. Its k-mesh is 2×2 shifted for structures and 3×3 shifted for energies, which are extrapolated from a Gaussian smearing of 0.2 eV. Each energy had a search for lower electronic states. rev-vdW-DF2's also tested for a magnet, and the other methods have spin only where it found one. In a bond or a structure the slab's atoms are marked (s) and the layer's (l), and z is from the slab's highest atom under the layer alone. Atoms count as bonded within 1.22 times the sum of their covalent radii plus 0.1 Å, and hollows of different stacking aren't told apart. Wavenumbers are with the slab held still, so by the reduced mass the stretch of a bond to one of its atoms is too low, by up to about half where that atom is much the lighter. The layer is held still too, so the stretch of a heavy atom's bond to one of its light atoms can be several times too low. The layer's copies are spectators, and whatever the equation names is added to them. Every structure has that same count, which stay whole on the slab but are arranged anew, and its energy is taken against the layer alone, as its own search arranged it, which needn't be the lowest way. What is added can squeeze the spectators into the rest of a small cell, which can cost more than on a wide face at this coverage. Only a metal atom that is added, bare or in a complex, may bond to spectators, and not if one of its ligands is their like. Any other bond to one counts as another species, and so as another step. Whether such a layer would form, or last at a process's temperature, isn't tested here. Each reactant and product is at its lowest found, in a cell of its own with the whole layer. But Ir(EtCp)(cod)* was sought by landing the free molecule, so a lower form may lie behind a barrier. A path may pass through such a form, and the values still count from the given one.", "the_layer_alone_in_rev-vdW-DF2": {"copies_by_their_bonds": {"O to 3 Ir": 12}}, "search": "The learned potential PET-MAD began 32 scans, tried tops in 80 further arrangements of the spectators, and refined the lowest. DFT tried 3 of its lowest paths, and a lower one may exist. Moves between sites, of the spectators too, are taken to be faster than the step.", "known_errors": ["Against 15 barriers of small molecules on Ru, Rh, Ir and NiAl, derived from measurements (three are those of functionals that match molecular beams, one of them RPBE), the mean absolute error was 0.41 eV (46% of the mean size) in rev-vdW-DF2, 0.50 (55%) in r²SCAN+rVV10, 0.35 (39%) in optB88-vdW and 0.16 (18%) in RPBE. On average rev-vdW-DF2 put the 7 from the gas 0.56 eV (77%) too low, the 5 splittings on the surface 0.29 eV (31%) too low and the 3 recombinations 0.28 eV (22%) too high. In rev-vdW-DF2, 29 differences between them of over 0.2 eV (0.87 on average) were 58% off, and 86% had the right sign. So rev-vdW-DF2 missed our pass mark (0.2 eV and 25%, with differences under 50% off and 85% right in sign). RPBE met it. Trends between faces are barely tested. No measured case had a halogen, a precursor or a large ligand, or was on Mo or a silicide.", "In all 26 whole reactions that were checked against tabulated enthalpies (of metal halides, carbonyls and RuO₄), all four methods put the way from the gaseous precursor to the film too far uphill, by a mean 1.6 to 1.9 eV a molecule (47% to 57% of the mean size). Their spread doesn't show this error, and how it's shared among the steps is unknown.", "That check is of clean faces. Among spectators only two values were checked, water's binding among O on Ru and CO's barrier to burning among O on Rh (with 0.44 of a layer, against the measured 0.5), and the mean absolute error was 0.18 eV (20% of the mean size) in rev-vdW-DF2, 0.33 (37%) in r²SCAN+rVV10, 0.18 (21%) in optB88-vdW and 0.27 (30%) in RPBE. These are too few for a pass.", "A lower arrangement may exist. A fragment that is no step's reactant has seldom had such a start.", "Of 161 random states and tops on covered faces, a search twice as long from another seed found one lower by over 0.1 eV for 29 (18%), by 1.12 eV at most, and only a higher one for 25. It found one for 1 of the 2 that had none.", "In 14 random cases with no spin in the narrower cells, VASP's r²SCAN+rVV10 gave the saddles' heights over their two ends within 0.008 eV of this program's on average (1.0% of their mean size), and 0.04 eV at worst."], "outcome": "The top is a saddle that was converged on DFT's forces, with a negative curvature along its mode. DFT relaxations from its two sides gave the structures before and after it. Those could stop at 0.05 eV/Å, so either may be a shelf and no true minimum. It's the highest point of a path of several stages, not all of which DFT followed. The reactants are still whole on both sides of this saddle, so it only changes how they're bound. A further search went on from there towards the products, and its top lies 0.79 eV lower in rev-vdW-DF2.", "top_above_the_reactants_eV": {"covered": {"rev-vdW-DF2": 1.87, "r²SCAN+rVV10": 1.9, "optB88-vdW": 1.79, "RPBE": 2.01, "range": "0.22 eV, 12% of their mean size (0.11 eV without RPBE)"}, "clean": {"r²SCAN+rVV10": 1.6, "optB88-vdW": 1.7, "RPBE": 2.43}}, "top_above_the_free_molecule_eV": {"covered": {"rev-vdW-DF2": 0.52, "r²SCAN+rVV10": 0.28, "optB88-vdW": 0.16, "RPBE": 2.3, "range": "2.14 eV, 263% of their mean size (0.36 eV without RPBE)", "signs": "agree"}, "clean": {"r²SCAN+rVV10": -0.06, "optB88-vdW": 0.24, "RPBE": 2.68}}, "rise_of_the_top_from_the_clean_face_eV": {"r²SCAN+rVV10": 0.34, "optB88-vdW": -0.08, "RPBE": -0.38, "signs": "differ"}, "rates": {"about": "By transition-state theory, at kT/h over the highest in free energy of the top and the two sides, with no tunnelling, diffusion or count of equivalent paths. Where two fragments meet, a constant is per site, and is to be multiplied by both coverages. The adsorbate's atoms vibrate harmonically on a rigid slab, with imaginary modes and those under 50 cm⁻¹ raised to that, which understates the entropy of what is loosely bound. They leave out the layer's own vibrations and the entropy of its arrangements. The products apart have no energy here, so no rise to them is counted.", "°C": [200, 300, 400], "forward": {"rev-vdW-DF2_zero_point_change_to_the_top_eV": -0.09, "rev-vdW-DF2_prefactor_over_the_top_at_300_°C_per_s": "2.0e+13", "log10_rate_constant_per_s": {"rev-vdW-DF2": [-5.7, -2.3, 0.0], "r²SCAN+rVV10": [-6.1, -2.6, -0.2], "optB88-vdW": [-4.9, -1.6, 0.7], "RPBE": [-7.2, -3.6, -1.0], "range": [2.3, 2.0, 1.7], "range_without_RPBE": [1.2, 1.0, 0.9]}}, "from_the_gas": {"about": "Of an ideal gas that is trapped at every collision, and then either leaves or takes this step, on 15 sites a nm². It assumes a free way to where the path begins, which may be a ready hole in the layer, so the real chance may be orders of magnitude lower.", "collisions_per_site_and_s_at_10_Pa": [4100.0, 3700.0, 3400.0], "log10_chance_per_collision_if_the_way_in_is_free": {"rev-vdW-DF2": [-9.8, -8.7, -7.9], "r²SCAN+rVV10": [-7.2, -6.6, -6.1], "optB88-vdW": [-5.9, -5.5, -5.2], "RPBE": [-28.6, -24.3, -21.2], "range": [22.7, 18.8, 16.0], "range_without_RPBE": [3.9, 3.2, 2.7]}}}, "in_rev-vdW-DF2": {"apart": {"Ir(EtCp)(cod)*": "no bond to the slab"}, "along_the_path": {"before": {"eV_against_the_top_on_the_structures_mesh": -1.89, "parting_Ir1–C20_Å": 2.15, "bonded": "no bond to the slab"}, "top": {"eV_against_the_top_on_the_structures_mesh": 0.0, "parting_Ir1–C20_Å": 2.12, "bonded": "no bond to the slab"}, "after": {"eV_against_the_top_on_the_structures_mesh": -1.56, "parting_Ir1–C20_Å": 2.15, "bonded": "Ir to 1 Ir; Ir to a spectator's O"}}, "at_the_top": {"bonds_to_the_slab_Å": "none, and the nearest contact is 2.05 Å", "own_bonds_Å": {"C2–C6": 1.53, "Ir1–C9": 2.26, "C6–C9": 1.5, "Ir1–C10": 2.18, "C9–C10": 1.43, "Ir1–C12": 2.19, "C10–C12": 1.46, "Ir1–C14": 2.19, "C12–C14": 1.42, "Ir1–C16": 2.12, "C9–C16": 1.45, "C14–C16": 1.46, "Ir1–C18": 2.16, "Ir1–C20": 2.12, "C18–C20": 1.43, "C20–H21": 1.16, "C20–C22": 1.51, "C22–C25": 1.54, "C25–C28": 1.5, "C28–C30": 1.35, "C30–C32": 1.5, "C18–C35": 1.52, "C32–C35": 1.54}, "bader_charge_e": 0.66, "bader_charges_e": {"Ir1": 0.49, "C2": 0.03, "C6": 0.07, "C9": -0.04, "C10": -0.07, "C12": -0.06, "C14": -0.07, "C16": -0.09, "C18": -0.15, "C20": -0.2, "C22": 0.05, "C25": 0.06, "C28": -0.04, "C30": -0.04, "C32": 0.05, "C35": 0.06}, "work_function_eV": {"the_layer_alone": 6.26, "with_it": 4.57}, "wavenumbers_cm-1": "132i 20 30 41 48 57 64 66 79 91 102 128 136 158 196 210 262 266 276 309 330 332 386 412 419 448 466 472 529 564 623 626 640 664 721 740 756 763 796 799 819 840 862 872 877 883 892 899 956 958 968 974 978 994 1018 1037 1048 1051 1054 1070 1126 1151 1174 1176 1188 1197 1214 1248 1252 1274 1292 1298 1305 1317 1323 1337 1352 1360 1374 1386 1390 1413 1420 1424 1433 1441 1443 1460 1467 1631 2271 2906 2907 2908 2942 2946 2955 2958 2963 2964 2989 2994 3010 3013 3022 3023 3042 3114 3123 3145 3157", "to_the_nearest_spectators_Å": ["H8–O(l) 2.43", "H19–O(l) 2.44", "H23–O(l) 2.51"]}}, "notes": ["Ir(EtCp)(cod)* is bound differently on the clean face (C to 1 Ir), so the two faces' values are of unlike states.", "On the clean face, the reactants are still whole on both sides of the saddle, so it only changes how they're bound. ", "In RPBE the reactant lies above the free molecule at this structure, so barriers and rates from that state mean little there."], "doubts": ["Some of these results are doubtful; see the notes after them."], "notes_on_the_results": {"doubts": ["Ir(EtCp)(cod)* has no bond to the surface, but a Bader charge of +0.52 e in rev-vdW-DF2. The energy of such a transfer of charge depends on the cell's area, and these functionals tend to overstate it."]}, "run_times": ["a search for a fragment's layers with the learned potential PET-MAD (179 atoms): 2,130 s on 16 vCPUs (AMD EPYC).", "anneals by molecular dynamics, and relaxations with a learned potential, and not DFT (162 atoms): 146 s on one shared H100.", "relaxations with a learned potential, and not DFT (162 atoms): 1 s on one shared H100.", "rev-vdW-DF2 relaxation of a slab in our DFT code, 4 runs (162 atoms): 179 to 242 s each on 16 vCPUs (AMD EPYC).", "a run of our DFT code that needed more memory, 3 runs (162 to 199 atoms): 199 to 439 s each on 16 vCPUs (AMD EPYC).", "rev-vdW-DF2 single point on a slab in our DFT code, with a search for lower electronic states, 3 runs (162 to 199 atoms): 723 to 2,338 s each on 32 vCPUs (AMD EPYC, Intel Xeon).", "a search for a fragment's poses with the learned potential PET-MAD (187 atoms): 888 s on 16 vCPUs (AMD EPYC).", "a search for a step's saddles with the learned potential PET-MAD, 3 runs (187 to 199 atoms): 4,497 to 7,473 s each on 16 vCPUs (AMD EPYC, Intel Xeon).", "a search for a fragment's poses among spectators with the learned potential PET-MAD (199 atoms): 692 s on 16 vCPUs (AMD EPYC).", "rev-vdW-DF2 search for a saddle and its ends in our DFT code, with the learned potential PET-MAD choosing the steps, 2 runs (199 atoms): 3,538 to 10,552 s each on 16 vCPUs (AMD EPYC).", "r²SCAN+rVV10 single point on a slab in our DFT code, with a search for lower electronic states, 2 runs (162 to 199 atoms): 968 to 1,493 s each on 16 vCPUs (AMD EPYC).", "optB88-vdW single point on a slab in our DFT code, with a search for lower electronic states, 2 runs (162 to 199 atoms): 267 to 479 s each on 16 vCPUs (AMD EPYC).", "RPBE single point on a slab in our DFT code, with a search for lower electronic states, 2 runs (162 to 199 atoms): 201 to 323 s each on 16 vCPUs (AMD EPYC).", "rev-vdW-DF2 single point on a slab in our DFT code, with a search for lower electronic states (162 atoms): 91 s on 16 vCPUs (AMD EPYC).", "rev-vdW-DF2 force constants of an adsorbate by finite differences in our DFT code, 7 runs (199 atoms): 2,294 to 3,672 s each on 16 vCPUs (AMD EPYC)."]}